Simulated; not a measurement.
{"material": "amorphous Ga₀.₉Ca₀.₁O₁.₄₅ on GaN", "family": "amorphous insulators on GaN and silicon carbide", "design": {"channel": "GaN", "host": "Ga", "guest": "Ca", "share": 0.1, "nitrogen": 0}, "what": "one periodic stack of amorphous Ga₀.₉Ca₀.₁O₁.₄₅ and GaN(0001), with two interfaces", "formula": "Ca5Ga166H18N120O83", "method": "Quenched from the melt with the learned potential PET-MAD, and partly relaxed in r²SCAN with the channel's inner planes held. The barriers use this stack's line-up, HSE06 edges for the channel, and dielectric-dependent PBE0 edges for the vibrating glass. The channel is two mirrored halves, whose backs are capped with hydrogen and face each other across a gap.", "check_against_measurements": {"summary": "Barriers for holes were compared with 18 photoemission values from three groups, mostly of simple oxides on GaN. A change of insulator within one group's values was 0.63 eV off, against 1.03 eV for predicting no change, but among the metal oxides alone it was hardly better than predicting no change. Barriers for electrons failed the same check (1.6 eV off, no better than no change), and oxynitrides, the interface's own dipole and the other properties are unchecked.", "properties": {"barrier for holes": {"bar": "missed, with an error in a change of 0.63 eV, where 0.5 was allowed and predicting no change gives 1.03", "least_change_taken_as_resolved": "0.65 eV"}}, "failed": {"barrier for electrons": "an error in a change of 1.63 eV, against a bar of 0.50 and 1.60 for predicting no change"}}, "known_limit": "Against 12 measured cases on GaN and SiC, ten of this method's conduction edges were within about 0.8 eV, as often high as low. MgO's was about 3 eV too low, and that of an oxide of Al and Ti 1.5 eV too high. So a change in the barrier for electrons between insulators was no better than predicting none.", "caveats": ["By our own rule, a cell is partly crystallised if its cations' strongest Bragg peak is over half a perfect crystal's. Glassy ones have 0.15 to 0.4 of it, and some lie between.", "The hybrid's gaps of these glasses can miss those of real films by about 2 eV either way. Silica's is 9.9 eV against a measured 8.9 (Afanas'ev and Stesmans, 2000), and MgO's barriers on GaN are 2.3 eV for holes and 0.1 for electrons, against a measured 1.2 and 2.8 (Supardan and colleagues, 2019)."], "against_photoemission": "This very pair wasn't compared. In the check's Ga₂O₃ on GaN, the insulator's conduction edge over the channel's valence edge is 0.38 eV below one group's measured value, and the barrier for holes is within 0.1 eV of one group's measured value. This design may miss by another amount.", "quench_ps": 13.8, "partly_crystallised": false, "strongest_bragg_peak_of_the_cations": 0.303, "barriers_ev": {"electrons": 0.881, "holes": 0.827}, "r2scan_gap_at_one_k_point_ev": 1.957, "largest_force_left_ev_angstrom": 0.048, "structure_from_learned_potential": {"lattice_angstrom": [[9.567, 5.524, 0.0], [-9.567, 5.524, 0.0], [0.0, 0.0, 47.171]], "sites_fractional": [["Ga", 0.0008, 0.4953, 0.5951], ["Ga", 0.1647, 0.833, 0.5946], ["Ga", 0.9996, 0.9991, 0.5965], ["Ga", 0.1654, 0.3315, 0.5939], ["Ga", 0.3381, 0.6688, 0.5958], ["Ga", 0.3427, 0.1736, 0.5938], ["Ga", 0.5005, 0.4975, 0.5969], ["Ga", 0.6672, 0.8316, 0.5952], ["Ga", 0.4984, 0.9985, 0.5948], ["Ga", 0.6728, 0.3345, 0.593], ["Ga", 0.8393, 0.663, 0.5965], ["Ga", 0.8331, 0.1646, 0.5917], ["N", 0.1691, 0.6663, 0.5828], ["N", 0.333, 0.0002, 0.5812], ["N", 0.1691, 0.1651, 0.5823], ["N", 0.336, 0.5005, 0.5821], ["N", 0.5013, 0.8335, 0.5813], ["N", 0.5064, 0.339, 0.5804], ["N", 0.669, 0.6633, 0.5836], ["N", 0.8338, 0.996, 0.5806], ["N", 0.6633, 0.1629, 0.5807], ["N", 0.8392, 0.5005, 0.5802], ["N", 0.999, 0.8333, 0.5815], ["N", 0.0013, 0.3318, 0.5797], ["Ga", 0.167, 0.6664, 0.5405], ["Ga", 0.3333, 0.9999, 0.5398], ["Ga", 0.1664, 0.1658, 0.5402], ["Ga", 0.3343, 0.5004, 0.5403], ["Ga", 0.5003, 0.8334, 0.54], ["Ga", 0.5009, 0.3348, 0.5395], ["Ga", 0.6672, 0.6657, 0.5409], ["Ga", 0.8336, 0.9988, 0.5396], ["Ga", 0.6656, 0.1659, 0.5394], ["Ga", 0.8345, 0.5007, 0.5395], ["Ga", 0.9994, 0.8333, 0.5402], ["Ga", 0.0005, 0.3338, 0.5391], ["N", 0.0, 0.5, 0.5262], ["N", 0.1667, 0.8333, 0.5262], ["N", 0.0, 0.0, 0.5262], ["N", 0.1667, 0.3333, 0.5262], ["N", 0.3333, 0.6667, 0.5262], ["N", 0.3333, 0.1667, 0.5262], ["N", 0.5, 0.5, 0.5262], ["N", 0.6667, 0.8333, 0.5262], ["N", 0.5, 0.0, 0.5262], ["N", 0.6667, 0.3333, 0.5262], ["N", 0.8333, 0.6667, 0.5262], ["N", 0.8333, 0.1667, 0.5262], ["Ga", 0.0, 0.5, 0.4847], ["Ga", 0.1667, 0.8333, 0.4847], ["Ga", 0.0, 0.0, 0.4847], ["Ga", 0.1667, 0.3333, 0.4847], ["Ga", 0.3333, 0.6667, 0.4847], ["Ga", 0.3333, 0.1667, 0.4847], ["Ga", 0.5, 0.5, 0.4847], ["Ga", 0.6667, 0.8333, 0.4847], ["Ga", 0.5, 0.0, 0.4847], ["Ga", 0.6667, 0.3333, 0.4847], ["Ga", 0.8333, 0.6667, 0.4847], ["Ga", 0.8333, 0.1667, 0.4847], ["N", 0.1667, 0.6667, 0.4711], ["N", 0.3333, 1.0, 0.4711], ["N", 0.1667, 0.1667, 0.4711], ["N", 0.3333, 0.5, 0.4711], ["N", 0.5, 0.8333, 0.4711], ["N", 0.5, 0.3333, 0.4711], ["N", 0.6667, 0.6667, 0.4711], ["N", 0.8333, 1.0, 0.4711], ["N", 0.6667, 0.1667, 0.4711], ["N", 0.8333, 0.5, 0.4711], ["N", 0.0, 0.8333, 0.4711], ["N", 1.0, 0.3333, 0.4711], ["Ga", 0.1667, 0.6667, 0.4296], ["Ga", 0.3333, 1.0, 0.4296], ["Ga", 0.1667, 0.1667, 0.4296], ["Ga", 0.3333, 0.5, 0.4296], ["Ga", 0.5, 0.8333, 0.4296], ["Ga", 0.5, 0.3333, 0.4296], ["Ga", 0.6667, 0.6667, 0.4296], ["Ga", 0.8333, 1.0, 0.4296], ["Ga", 0.6667, 0.1667, 0.4296], ["Ga", 0.8333, 0.5, 0.4296], ["Ga", 0.0, 0.8333, 0.4296], ["Ga", 1.0, 0.3333, 0.4296], ["N", 0.0, 0.5, 0.4161], ["N", 0.1667, 0.8333, 0.4161], ["N", 0.0, 0.0, 0.4161], ["N", 0.1667, 0.3333, 0.4161], ["N", 0.3333, 0.6667, 0.4161], ["N", 0.3333, 0.1667, 0.4161], ["N", 0.5, 0.5, 0.4161], ["N", 0.6667, 0.8333, 0.4161], ["N", 0.5, 0.0, 0.4161], ["N", 0.6667, 0.3333, 0.4161], ["N", 0.8333, 0.6667, 0.4161], ["N", 0.8333, 0.1667, 0.4161], ["Ga", 0.0, 0.5, 0.3746], ["Ga", 0.1667, 0.8333, 0.3746], ["Ga", 0.0, 0.0, 0.3746], ["Ga", 0.1667, 0.3333, 0.3746], ["Ga", 0.3333, 0.6667, 0.3746], ["Ga", 0.3333, 0.1667, 0.3746], ["Ga", 0.5, 0.5, 0.3746], ["Ga", 0.6667, 0.8333, 0.3746], ["Ga", 0.5, 0.0, 0.3746], ["Ga", 0.6667, 0.3333, 0.3746], ["Ga", 0.8333, 0.6667, 0.3746], ["Ga", 0.8333, 0.1667, 0.3746], ["N", 0.1667, 0.6667, 0.361], ["N", 0.3333, 1.0, 0.361], ["N", 0.1667, 0.1667, 0.361], ["N", 0.3333, 0.5, 0.361], ["N", 0.5, 0.8333, 0.361], ["N", 0.5, 0.3333, 0.361], ["N", 0.6667, 0.6667, 0.361], ["N", 0.8333, 1.0, 0.361], ["N", 0.6667, 0.1667, 0.361], ["N", 0.8333, 0.5, 0.361], ["N", 0.0, 0.8333, 0.361], ["N", 1.0, 0.3333, 0.361], ["H", 0.3333, 1.0, 0.3394], ["H", 0.1667, 0.1667, 0.3394], ["H", 0.3333, 0.5, 0.3394], ["H", 0.5, 0.8333, 0.3394], ["H", 0.6667, 0.6667, 0.3394], ["H", 0.6667, 0.1667, 0.3394], ["H", 0.8333, 0.5, 0.3394], ["H", 0.0, 0.8333, 0.3394], ["H", 1.0, 0.3333, 0.3394], ["Ga", 0.0027, 0.4982, 0.9996], ["Ga", 0.1713, 0.8357, 0.0004], ["Ga", 0.0013, 0.0038, 0.0012], ["Ga", 0.1711, 0.3322, 0.0008], ["Ga", 0.3314, 0.6653, 0.9987], ["Ga", 0.333, 0.1643, 0.9999], ["Ga", 0.5048, 0.5021, 0.0016], ["Ga", 0.668, 0.834, 0.0027], ["Ga", 0.503, 0.0029, 0.0013], ["Ga", 0.6698, 0.335, 0.9984], ["Ga", 0.8425, 0.6717, 0.0005], ["Ga", 0.8353, 0.1655, 0.0009], ["N", 0.1679, 0.6667, 0.0131], ["N", 0.3363, 0.0005, 0.0141], ["N", 0.171, 0.1679, 0.0149], ["N", 0.3372, 0.5034, 0.0135], ["N", 0.4977, 0.8313, 0.0133], ["N", 0.5018, 0.3327, 0.0126], ["N", 0.6731, 0.6683, 0.0138], ["N", 0.8324, 0.9999, 0.015], ["N", 0.6692, 0.1696, 0.014], ["N", 0.8362, 0.502, 0.0131], ["N", 0.0059, 0.8373, 0.0138], ["N", 0.0034, 0.3311, 0.0136], ["Ga", 0.1669, 0.6665, 0.0547], ["Ga", 0.3335, 0.0002, 0.0552], ["Ga", 0.1676, 0.167, 0.0555], ["Ga", 0.3336, 0.5007, 0.055], ["Ga", 0.4988, 0.8326, 0.055], ["Ga", 0.5004, 0.3326, 0.0546], ["Ga", 0.6679, 0.6668, 0.0554], ["Ga", 0.8337, 0.0006, 0.0558], ["Ga", 0.6672, 0.1675, 0.0551], ["Ga", 0.8336, 0.4999, 0.0546], ["Ga", 0.001, 0.834, 0.0552], ["Ga", 0.0005, 0.333, 0.055], ["N", 0.0, 0.5, 0.0686], ["N", 0.1667, 0.8333, 0.0686], ["N", 0.0, 0.0, 0.0686], ["N", 0.1667, 0.3333, 0.0686], ["N", 0.3333, 0.6667, 0.0686], ["N", 0.3333, 0.1667, 0.0686], ["N", 0.5, 0.5, 0.0686], ["N", 0.6667, 0.8333, 0.0686], ["N", 0.5, 0.0, 0.0686], ["N", 0.6667, 0.3333, 0.0686], ["N", 0.8333, 0.6667, 0.0686], ["N", 0.8333, 0.1667, 0.0686], ["Ga", 0.0, 0.5, 0.1101], ["Ga", 0.1667, 0.8333, 0.1101], ["Ga", 0.0, 0.0, 0.1101], ["Ga", 0.1667, 0.3333, 0.1101], ["Ga", 0.3333, 0.6667, 0.1101], ["Ga", 0.3333, 0.1667, 0.1101], ["Ga", 0.5, 0.5, 0.1101], ["Ga", 0.6667, 0.8333, 0.1101], ["Ga", 0.5, 0.0, 0.1101], ["Ga", 0.6667, 0.3333, 0.1101], ["Ga", 0.8333, 0.6667, 0.1101], ["Ga", 0.8333, 0.1667, 0.1101], ["N", 0.1667, 0.6667, 0.1237], ["N", 0.3333, 1.0, 0.1237], ["N", 0.1667, 0.1667, 0.1237], ["N", 0.3333, 0.5, 0.1237], ["N", 0.5, 0.8333, 0.1237], ["N", 0.5, 0.3333, 0.1237], ["N", 0.6667, 0.6667, 0.1237], ["N", 0.8333, 1.0, 0.1237], ["N", 0.6667, 0.1667, 0.1237], ["N", 0.8333, 0.5, 0.1237], ["N", 0.0, 0.8333, 0.1237], ["N", 1.0, 0.3333, 0.1237], ["Ga", 0.1667, 0.6667, 0.1652], ["Ga", 0.3333, 1.0, 0.1652], ["Ga", 0.1667, 0.1667, 0.1652], ["Ga", 0.3333, 0.5, 0.1652], ["Ga", 0.5, 0.8333, 0.1652], ["Ga", 0.5, 0.3333, 0.1652], ["Ga", 0.6667, 0.6667, 0.1652], ["Ga", 0.8333, 1.0, 0.1652], ["Ga", 0.6667, 0.1667, 0.1652], ["Ga", 0.8333, 0.5, 0.1652], ["Ga", 0.0, 0.8333, 0.1652], ["Ga", 1.0, 0.3333, 0.1652], ["N", 0.0, 0.5, 0.1787], ["N", 0.1667, 0.8333, 0.1787], ["N", 0.0, 0.0, 0.1787], ["N", 0.1667, 0.3333, 0.1787], ["N", 0.3333, 0.6667, 0.1787], ["N", 0.3333, 0.1667, 0.1787], ["N", 0.5, 0.5, 0.1787], ["N", 0.6667, 0.8333, 0.1787], ["N", 0.5, 0.0, 0.1787], ["N", 0.6667, 0.3333, 0.1787], ["N", 0.8333, 0.6667, 0.1787], ["N", 0.8333, 0.1667, 0.1787], ["Ga", 0.0, 0.5, 0.2202], ["Ga", 0.1667, 0.8333, 0.2202], ["Ga", 0.0, 0.0, 0.2202], ["Ga", 0.1667, 0.3333, 0.2202], ["Ga", 0.3333, 0.6667, 0.2202], ["Ga", 0.3333, 0.1667, 0.2202], ["Ga", 0.5, 0.5, 0.2202], ["Ga", 0.6667, 0.8333, 0.2202], ["Ga", 0.5, 0.0, 0.2202], ["Ga", 0.6667, 0.3333, 0.2202], ["Ga", 0.8333, 0.6667, 0.2202], ["Ga", 0.8333, 0.1667, 0.2202], ["N", 0.1667, 0.6667, 0.2338], ["N", 0.3333, 1.0, 0.2338], ["N", 0.1667, 0.1667, 0.2338], ["N", 0.3333, 0.5, 0.2338], ["N", 0.5, 0.8333, 0.2338], ["N", 0.5, 0.3333, 0.2338], ["N", 0.6667, 0.6667, 0.2338], ["N", 0.8333, 1.0, 0.2338], ["N", 0.6667, 0.1667, 0.2338], ["N", 0.8333, 0.5, 0.2338], ["N", 0.0, 0.8333, 0.2338], ["N", 1.0, 0.3333, 0.2338], ["H", 0.3333, 1.0, 0.2554], ["H", 0.1667, 0.1667, 0.2554], ["H", 0.3333, 0.5, 0.2554], ["H", 0.5, 0.8333, 0.2554], ["H", 0.6667, 0.6667, 0.2554], ["H", 0.6667, 0.1667, 0.2554], ["H", 0.8333, 0.5, 0.2554], ["H", 0.0, 0.8333, 0.2554], ["H", 1.0, 0.3333, 0.2554], ["Ga", 0.6623, 0.9929, 0.9466], ["Ga", 0.7659, 0.0349, 0.7453], ["O", 0.2385, 0.0431, 0.6763], ["Ga", 0.2945, 0.906, 0.7784], ["O", 0.9726, 0.7392, 0.7382], ["O", 0.461, 0.969, 0.6346], ["Ca", 0.3205, 0.1293, 0.7191], ["Ga", 0.6553, 0.7459, 0.7519], ["O", 0.3962, 0.1119, 0.9104], ["O", 0.5224, 0.5295, 0.9619], ["O", 0.1973, 0.2219, 0.9093], ["O", 0.0869, 0.7793, 0.7987], ["O", 0.7026, 0.4838, 0.6764], ["Ga", 0.4917, 0.8882, 0.8907], ["Ga", 0.0711, 0.0509, 0.6734], ["O", 0.1824, 0.8356, 0.9606], ["Ga", 0.5029, 0.8452, 0.6545], ["Ga", 0.9697, 0.4997, 0.8919], ["O", 0.2221, 0.6704, 0.836], ["O", 0.6259, 0.5872, 0.854], ["O", 0.7577, 0.6965, 0.7778], ["Ga", 0.3487, 0.9845, 0.9405], ["Ga", 0.8357, 0.9945, 0.8111], ["O", 0.5234, 0.817, 0.7465], ["O", 0.6642, 0.9684, 0.9096], ["O", 0.3973, 0.1898, 0.6319], ["O", 0.9583, 0.5148, 0.7766], ["O", 0.4755, 0.9598, 0.7964], ["O", 0.807, 0.159, 0.9616], ["O", 0.0491, 0.2563, 0.8645], ["O", 0.7444, 0.2647, 0.7902], ["O", 0.2988, 0.4566, 0.8523], ["O", 0.9747, 0.1566, 0.6751], ["O", 0.162, 0.3425, 0.633], ["Ga", 0.1454, 0.3098, 0.8288], ["O", 0.675, 0.6357, 0.9115], ["Ga", 0.8527, 0.4765, 0.6558], ["O", 0.3402, 0.9522, 0.7402], ["O", 0.8564, 0.3235, 0.6789], ["O", 0.3161, 0.1358, 0.9608], ["Ga", 0.1904, 0.6255, 0.6915], ["O", 0.719, 0.9372, 0.78], ["Ga", 0.2225, 0.08, 0.8948], ["O", 0.9917, 0.4631, 0.6337], ["Ga", 0.125, 0.6142, 0.8022], ["O", 0.0916, 0.9527, 0.9189], ["O", 0.4746, 0.729, 0.874], ["Ga", 0.156, 0.1459, 0.9457], ["Ga", 0.0124, 0.7705, 0.6589], ["O", 0.3086, 0.6302, 0.9582], ["O", 0.5142, 0.7035, 0.8138], ["O", 0.1001, 0.5349, 0.7248], ["O", 0.6601, 0.8444, 0.6343], ["O", 0.3429, 0.8355, 0.9163], ["Ga", 0.7059, 0.4675, 0.8533], ["O", 0.5216, 0.3265, 0.7745], ["O", 0.8412, 0.8437, 0.827], ["Ga", 0.3288, 0.0144, 0.6479], ["Ga", 0.1516, 0.1407, 0.7796], ["Ga", 0.2018, 0.3821, 0.8868], ["O", 0.4949, 0.5848, 0.7592], ["O", 0.8786, 0.6458, 0.634], ["Ga", 0.8156, 0.0064, 0.6503], ["O", 0.7609, 0.0875, 0.8306], ["O", 0.2783, 0.7246, 0.7784], ["Ga", 0.3497, 0.4947, 0.9455], ["Ga", 0.4128, 0.2287, 0.8055], ["O", 0.4712, 0.4645, 0.6376], ["Ga", 0.4704, 0.1503, 0.8668], ["Ga", 0.3657, 0.6395, 0.8408], ["Ga", 0.6819, 0.6706, 0.8168], ["O", 0.6831, 0.3412, 0.9594], ["O", 0.0297, 0.1186, 0.8107], ["Ca", 0.0888, 0.9392, 0.83], ["O", 0.2852, 0.2866, 0.8089], ["Ga", 0.6392, 0.3872, 0.7095], ["O", 0.0366, 0.6557, 0.9175], ["Ga", 0.9858, 0.3048, 0.6515], ["Ga", 0.5439, 0.6138, 0.8851], ["Ga", 0.9637, 0.5669, 0.7366], ["Ga", 0.5484, 0.3467, 0.6522], ["Ga", 0.9312, 0.3281, 0.7808], ["O", 0.7872, 0.8858, 0.7284], ["O", 0.8394, 0.1623, 0.63], ["O", 0.5814, 0.3347, 0.8788], ["O", 0.0338, 0.6368, 0.6788], ["Ga", 0.4611, 0.9055, 0.723], ["O", 0.3696, 0.6691, 0.6355], ["O", 0.386, 0.484, 0.9081], ["O", 0.4705, 0.3667, 0.7173], ["O", 0.2687, 0.0543, 0.7923], ["Ga", 0.6876, 0.6958, 0.9466], ["O", 0.5038, 0.9982, 0.9616], ["Ca", 0.8087, 0.1488, 0.8765], ["O", 0.1436, 0.5065, 0.9026], ["O", 0.9738, 0.9904, 0.6356], ["Ga", 0.6911, 0.1596, 0.6875], ["O", 0.9243, 0.2093, 0.7526], ["O", 0.5535, 0.213, 0.6867], ["O", 0.2734, 0.0731, 0.8591], ["O", 0.7651, 0.4416, 0.7394], ["O", 0.2159, 0.3308, 0.9625], ["O", 0.2288, 0.4824, 0.6825], ["O", 0.0942, 0.085, 0.7134], ["O", 0.5326, 0.2041, 0.8283], ["Ga", 0.432, 0.4056, 0.7531], ["Ga", 0.9657, 0.9026, 0.7234], ["Ga", 0.4721, 0.7934, 0.7847], ["O", 0.6653, 0.9908, 0.6739], ["Ga", 0.8403, 0.335, 0.9462], ["O", 0.7151, 0.5077, 0.814], ["O", 0.2439, 0.2725, 0.7518], ["O", 0.6448, 0.0752, 0.7245], ["O", 0.8461, 0.327, 0.9081], ["O", 0.8875, 0.5217, 0.8615], ["Ga", 0.7181, 0.4161, 0.7804], ["Ca", 0.5375, 0.349, 0.9247], ["Ca", 0.0992, 0.303, 0.7183], ["O", 0.9511, 0.8574, 0.6833], ["Ga", 0.0187, 0.7877, 0.9377], ["O", 0.0003, 0.4773, 0.9616], ["O", 0.167, 0.8594, 0.6337], ["O", 0.0176, 0.9645, 0.7647], ["O", 0.997, 0.0332, 0.9641], ["O", 0.3775, 0.799, 0.6891], ["Ga", 0.624, 0.1101, 0.8133], ["O", 0.6914, 0.3506, 0.6314], ["O", 0.8544, 0.7101, 0.9606], ["Ga", 0.2014, 0.6562, 0.9287], ["Ga", 0.321, 0.4902, 0.6497], ["Ga", 0.9512, 0.7802, 0.7758], ["O", 0.6646, 0.8365, 0.9629], ["O", 0.0817, 0.4071, 0.8052], ["O", 0.5438, 0.0355, 0.8673]]}, "structure_after_r2scan": {"lattice_angstrom": [[9.567, 5.524, 0.0], [-9.567, 5.524, 0.0], [0.0, 0.0, 47.171]], "sites_fractional": [["Ga", 0.9984, 0.4953, 0.595], ["Ga", 0.1626, 0.8335, 0.5947], ["Ga", 0.9969, 0.9988, 0.5965], ["Ga", 0.1632, 0.3315, 0.5938], ["Ga", 0.3361, 0.6687, 0.5958], ["Ga", 0.3403, 0.1729, 0.5937], ["Ga", 0.4977, 0.4971, 0.597], ["Ga", 0.665, 0.8322, 0.5952], ["Ga", 0.4956, 0.9982, 0.5949], ["Ga", 0.6704, 0.3347, 0.5931], ["Ga", 0.8369, 0.663, 0.5963], ["Ga", 0.8314, 0.165, 0.5914], ["N", 0.1673, 0.6668, 0.5828], ["N", 0.3309, 0.0001, 0.5811], ["N", 0.1671, 0.165, 0.5823], ["N", 0.334, 0.5005, 0.582], ["N", 0.4992, 0.8337, 0.5812], ["N", 0.504, 0.3388, 0.5804], ["N", 0.6666, 0.6635, 0.5837], ["N", 0.8318, 0.9961, 0.5805], ["N", 0.6613, 0.163, 0.5807], ["N", 0.837, 0.5004, 0.5801], ["N", 0.997, 0.8335, 0.5815], ["N", 0.9998, 0.3322, 0.5795], ["Ga", 0.1669, 0.6666, 0.5406], ["Ga", 0.3331, 0.9999, 0.5398], ["Ga", 0.1661, 0.1658, 0.5403], ["Ga", 0.3341, 0.5004, 0.5403], ["Ga", 0.5, 0.8336, 0.54], ["Ga", 0.5007, 0.3349, 0.5396], ["Ga", 0.6668, 0.6657, 0.541], ["Ga", 0.8334, 0.9987, 0.5397], ["Ga", 0.6652, 0.1659, 0.5395], ["Ga", 0.8344, 0.5007, 0.5396], ["Ga", 0.9992, 0.8334, 0.5403], ["Ga", 0.0004, 0.3339, 0.5391], ["N", 0.0, 0.5, 0.5262], ["N", 0.1667, 0.8333, 0.5262], ["N", 0.0, 0.0, 0.5262], ["N", 0.1667, 0.3333, 0.5262], ["N", 0.3333, 0.6667, 0.5262], ["N", 0.3333, 0.1667, 0.5262], ["N", 0.5, 0.5, 0.5262], ["N", 0.6667, 0.8333, 0.5262], ["N", 0.5, 0.0, 0.5262], ["N", 0.6667, 0.3333, 0.5262], ["N", 0.8333, 0.6667, 0.5262], ["N", 0.8333, 0.1667, 0.5262], ["Ga", 0.0, 0.5, 0.4847], ["Ga", 0.1667, 0.8333, 0.4847], ["Ga", 0.0, 0.0, 0.4847], ["Ga", 0.1667, 0.3333, 0.4847], ["Ga", 0.3333, 0.6667, 0.4847], ["Ga", 0.3333, 0.1667, 0.4847], ["Ga", 0.5, 0.5, 0.4847], ["Ga", 0.6667, 0.8333, 0.4847], ["Ga", 0.5, 0.0, 0.4847], ["Ga", 0.6667, 0.3333, 0.4847], ["Ga", 0.8333, 0.6667, 0.4847], ["Ga", 0.8333, 0.1667, 0.4847], ["N", 0.1667, 0.6667, 0.4711], ["N", 0.3333, 1.0, 0.4711], ["N", 0.1667, 0.1667, 0.4711], ["N", 0.3333, 0.5, 0.4711], ["N", 0.5, 0.8333, 0.4711], ["N", 0.5, 0.3333, 0.4711], ["N", 0.6667, 0.6667, 0.4711], ["N", 0.8333, 1.0, 0.4711], ["N", 0.6667, 0.1667, 0.4711], ["N", 0.8333, 0.5, 0.4711], ["N", 0.0, 0.8333, 0.4711], ["N", 1.0, 0.3333, 0.4711], ["Ga", 0.1667, 0.6667, 0.4296], ["Ga", 0.3333, 1.0, 0.4296], ["Ga", 0.1667, 0.1667, 0.4296], ["Ga", 0.3333, 0.5, 0.4296], ["Ga", 0.5, 0.8333, 0.4296], ["Ga", 0.5, 0.3333, 0.4296], ["Ga", 0.6667, 0.6667, 0.4296], ["Ga", 0.8333, 1.0, 0.4296], ["Ga", 0.6667, 0.1667, 0.4296], ["Ga", 0.8333, 0.5, 0.4296], ["Ga", 0.0, 0.8333, 0.4296], ["Ga", 1.0, 0.3333, 0.4296], ["N", 0.0, 0.5, 0.4161], ["N", 0.1667, 0.8333, 0.4161], ["N", 0.0, 0.0, 0.4161], ["N", 0.1667, 0.3333, 0.4161], ["N", 0.3333, 0.6667, 0.4161], ["N", 0.3333, 0.1667, 0.4161], ["N", 0.5, 0.5, 0.4161], ["N", 0.6667, 0.8333, 0.4161], ["N", 0.5, 0.0, 0.4161], ["N", 0.6667, 0.3333, 0.4161], ["N", 0.8333, 0.6667, 0.4161], ["N", 0.8333, 0.1667, 0.4161], ["Ga", 0.0, 0.5, 0.3746], ["Ga", 0.1667, 0.8333, 0.3746], ["Ga", 0.0, 0.0, 0.3746], ["Ga", 0.1667, 0.3333, 0.3746], ["Ga", 0.3333, 0.6667, 0.3746], ["Ga", 0.3333, 0.1667, 0.3746], ["Ga", 0.5, 0.5, 0.3746], ["Ga", 0.6667, 0.8333, 0.3746], ["Ga", 0.5, 0.0, 0.3746], ["Ga", 0.6667, 0.3333, 0.3746], ["Ga", 0.8333, 0.6667, 0.3746], ["Ga", 0.8333, 0.1667, 0.3746], ["N", 0.1667, 0.6667, 0.361], ["N", 0.3333, 1.0, 0.361], ["N", 0.1667, 0.1667, 0.361], ["N", 0.3333, 0.5, 0.361], ["N", 0.5, 0.8333, 0.361], ["N", 0.5, 0.3333, 0.361], ["N", 0.6667, 0.6667, 0.361], ["N", 0.8333, 1.0, 0.361], ["N", 0.6667, 0.1667, 0.361], ["N", 0.8333, 0.5, 0.361], ["N", 0.0, 0.8333, 0.361], ["N", 1.0, 0.3333, 0.361], ["H", 0.3333, 1.0, 0.3394], ["H", 0.1667, 0.1667, 0.3394], ["H", 0.3333, 0.5, 0.3394], ["H", 0.5, 0.8333, 0.3394], ["H", 0.6667, 0.6667, 0.3394], ["H", 0.6667, 0.1667, 0.3394], ["H", 0.8333, 0.5, 0.3394], ["H", 0.0, 0.8333, 0.3394], ["H", 1.0, 0.3333, 0.3394], ["Ga", 0.0011, 0.4986, 0.9991], ["Ga", 0.1684, 0.8349, 0.0002], ["Ga", 0.9989, 0.0036, 0.001], ["Ga", 0.1692, 0.3321, 0.0006], ["Ga", 0.3295, 0.665, 0.9984], ["Ga", 0.3302, 0.1636, 0.9995], ["Ga", 0.5024, 0.5018, 0.0013], ["Ga", 0.6659, 0.8344, 0.0022], ["Ga", 0.5004, 0.0028, 0.0009], ["Ga", 0.6677, 0.3349, 0.9983], ["Ga", 0.8395, 0.6715, 0.0001], ["Ga", 0.8332, 0.1655, 0.0004], ["N", 0.1663, 0.6665, 0.013], ["N", 0.3338, 0.0001, 0.0139], ["N", 0.169, 0.1677, 0.0147], ["N", 0.3353, 0.5031, 0.0134], ["N", 0.4957, 0.8314, 0.0131], ["N", 0.4996, 0.3324, 0.0124], ["N", 0.6706, 0.6685, 0.0137], ["N", 0.8304, 0.0001, 0.0148], ["N", 0.6672, 0.1693, 0.0138], ["N", 0.8348, 0.5024, 0.0129], ["N", 0.0034, 0.837, 0.0137], ["N", 0.0015, 0.3313, 0.0133], ["Ga", 0.1667, 0.6664, 0.0546], ["Ga", 0.3333, 0.0002, 0.0551], ["Ga", 0.1674, 0.167, 0.0553], ["Ga", 0.3333, 0.5007, 0.0549], ["Ga", 0.4986, 0.8327, 0.0549], ["Ga", 0.5, 0.3325, 0.0544], ["Ga", 0.6677, 0.6669, 0.0553], ["Ga", 0.8334, 0.0007, 0.0556], ["Ga", 0.6669, 0.1675, 0.0549], ["Ga", 0.8335, 0.5001, 0.0545], ["Ga", 0.0007, 0.8339, 0.055], ["Ga", 0.0002, 0.333, 0.0548], ["N", 0.0, 0.5, 0.0686], ["N", 0.1667, 0.8333, 0.0686], ["N", 0.0, 0.0, 0.0686], ["N", 0.1667, 0.3333, 0.0686], ["N", 0.3333, 0.6667, 0.0686], ["N", 0.3333, 0.1667, 0.0686], ["N", 0.5, 0.5, 0.0686], ["N", 0.6667, 0.8333, 0.0686], ["N", 0.5, 0.0, 0.0686], ["N", 0.6667, 0.3333, 0.0686], ["N", 0.8333, 0.6667, 0.0686], ["N", 0.8333, 0.1667, 0.0686], ["Ga", 0.0, 0.5, 0.1101], ["Ga", 0.1667, 0.8333, 0.1101], ["Ga", 0.0, 0.0, 0.1101], ["Ga", 0.1667, 0.3333, 0.1101], ["Ga", 0.3333, 0.6667, 0.1101], ["Ga", 0.3333, 0.1667, 0.1101], ["Ga", 0.5, 0.5, 0.1101], ["Ga", 0.6667, 0.8333, 0.1101], ["Ga", 0.5, 0.0, 0.1101], ["Ga", 0.6667, 0.3333, 0.1101], ["Ga", 0.8333, 0.6667, 0.1101], ["Ga", 0.8333, 0.1667, 0.1101], ["N", 0.1667, 0.6667, 0.1237], ["N", 0.3333, 1.0, 0.1237], ["N", 0.1667, 0.1667, 0.1237], ["N", 0.3333, 0.5, 0.1237], ["N", 0.5, 0.8333, 0.1237], ["N", 0.5, 0.3333, 0.1237], ["N", 0.6667, 0.6667, 0.1237], ["N", 0.8333, 1.0, 0.1237], ["N", 0.6667, 0.1667, 0.1237], ["N", 0.8333, 0.5, 0.1237], ["N", 0.0, 0.8333, 0.1237], ["N", 1.0, 0.3333, 0.1237], ["Ga", 0.1667, 0.6667, 0.1652], ["Ga", 0.3333, 1.0, 0.1652], ["Ga", 0.1667, 0.1667, 0.1652], ["Ga", 0.3333, 0.5, 0.1652], ["Ga", 0.5, 0.8333, 0.1652], ["Ga", 0.5, 0.3333, 0.1652], ["Ga", 0.6667, 0.6667, 0.1652], ["Ga", 0.8333, 1.0, 0.1652], ["Ga", 0.6667, 0.1667, 0.1652], ["Ga", 0.8333, 0.5, 0.1652], ["Ga", 0.0, 0.8333, 0.1652], ["Ga", 1.0, 0.3333, 0.1652], ["N", 0.0, 0.5, 0.1787], ["N", 0.1667, 0.8333, 0.1787], ["N", 0.0, 0.0, 0.1787], ["N", 0.1667, 0.3333, 0.1787], ["N", 0.3333, 0.6667, 0.1787], ["N", 0.3333, 0.1667, 0.1787], ["N", 0.5, 0.5, 0.1787], ["N", 0.6667, 0.8333, 0.1787], ["N", 0.5, 0.0, 0.1787], ["N", 0.6667, 0.3333, 0.1787], ["N", 0.8333, 0.6667, 0.1787], ["N", 0.8333, 0.1667, 0.1787], ["Ga", 0.0, 0.5, 0.2202], ["Ga", 0.1667, 0.8333, 0.2202], ["Ga", 0.0, 0.0, 0.2202], ["Ga", 0.1667, 0.3333, 0.2202], ["Ga", 0.3333, 0.6667, 0.2202], ["Ga", 0.3333, 0.1667, 0.2202], ["Ga", 0.5, 0.5, 0.2202], ["Ga", 0.6667, 0.8333, 0.2202], ["Ga", 0.5, 0.0, 0.2202], ["Ga", 0.6667, 0.3333, 0.2202], ["Ga", 0.8333, 0.6667, 0.2202], ["Ga", 0.8333, 0.1667, 0.2202], ["N", 0.1667, 0.6667, 0.2338], ["N", 0.3333, 1.0, 0.2338], ["N", 0.1667, 0.1667, 0.2338], ["N", 0.3333, 0.5, 0.2338], ["N", 0.5, 0.8333, 0.2338], ["N", 0.5, 0.3333, 0.2338], ["N", 0.6667, 0.6667, 0.2338], ["N", 0.8333, 1.0, 0.2338], ["N", 0.6667, 0.1667, 0.2338], ["N", 0.8333, 0.5, 0.2338], ["N", 0.0, 0.8333, 0.2338], ["N", 1.0, 0.3333, 0.2338], ["H", 0.3333, 1.0, 0.2554], ["H", 0.1667, 0.1667, 0.2554], ["H", 0.3333, 0.5, 0.2554], ["H", 0.5, 0.8333, 0.2554], ["H", 0.6667, 0.6667, 0.2554], ["H", 0.6667, 0.1667, 0.2554], ["H", 0.8333, 0.5, 0.2554], ["H", 0.0, 0.8333, 0.2554], ["H", 1.0, 0.3333, 0.2554], ["Ga", 0.6568, 0.9937, 0.9463], ["Ga", 0.7561, 0.0361, 0.7449], ["O", 0.2339, 0.0486, 0.6766], ["Ga", 0.2785, 0.9006, 0.7782], ["O", 0.9613, 0.7377, 0.7382], ["O", 0.4526, 0.9667, 0.6343], ["Ca", 0.3089, 0.131, 0.7203], ["Ga", 0.6466, 0.7527, 0.753], ["O", 0.3882, 0.1098, 0.9101], ["O", 0.5179, 0.5298, 0.9616], ["O", 0.1873, 0.22, 0.9089], ["O", 0.0728, 0.7767, 0.7987], ["O", 0.6953, 0.4855, 0.6764], ["Ga", 0.4799, 0.8857, 0.8909], ["Ga", 0.0645, 0.0519, 0.6737], ["O", 0.1745, 0.8331, 0.9604], ["Ga", 0.4974, 0.8468, 0.6548], ["Ga", 0.9606, 0.5, 0.8915], ["O", 0.2097, 0.6678, 0.8358], ["O", 0.6162, 0.5871, 0.8538], ["O", 0.7457, 0.6945, 0.7775], ["Ga", 0.3416, 0.9824, 0.9402], ["Ga", 0.8215, 0.9909, 0.8109], ["O", 0.5076, 0.8145, 0.7462], ["O", 0.6545, 0.9695, 0.9091], ["O", 0.3934, 0.189, 0.6317], ["O", 0.9422, 0.5101, 0.777], ["O", 0.4577, 0.9485, 0.7955], ["O", 0.803, 0.1602, 0.9611], ["O", 0.0353, 0.2554, 0.8647], ["O", 0.7262, 0.2566, 0.7889], ["O", 0.2855, 0.4543, 0.8524], ["O", 0.9685, 0.1581, 0.6749], ["O", 0.1573, 0.3455, 0.6328], ["Ga", 0.1308, 0.307, 0.8291], ["O", 0.6689, 0.64, 0.9108], ["Ga", 0.8473, 0.479, 0.656], ["O", 0.3262, 0.9502, 0.74], ["O", 0.8486, 0.3243, 0.6785], ["O", 0.3095, 0.1335, 0.9605], ["Ga", 0.1809, 0.6262, 0.6918], ["O", 0.7103, 0.9348, 0.7789], ["Ga", 0.2151, 0.0791, 0.8947], ["O", 0.9847, 0.463, 0.6334], ["Ga", 0.1079, 0.6096, 0.8026], ["O", 0.0834, 0.9512, 0.9185], ["O", 0.4642, 0.7278, 0.874], ["Ga", 0.1502, 0.1458, 0.9455], ["Ga", 0.0064, 0.7729, 0.6587], ["O", 0.3037, 0.6294, 0.9583], ["O", 0.4989, 0.6988, 0.8136], ["O", 0.0859, 0.5327, 0.7244], ["O", 0.6558, 0.8494, 0.634], ["O", 0.3314, 0.8312, 0.9166], ["Ga", 0.6958, 0.4673, 0.8528], ["O", 0.5061, 0.3244, 0.7741], ["O", 0.8291, 0.8412, 0.8264], ["Ga", 0.3236, 0.0156, 0.6485], ["Ga", 0.1371, 0.1395, 0.7797], ["Ga", 0.1901, 0.3798, 0.8869], ["O", 0.4848, 0.5884, 0.7601], ["O", 0.8736, 0.6476, 0.6338], ["Ga", 0.8106, 0.01, 0.6505], ["O", 0.7449, 0.0835, 0.8297], ["O", 0.2555, 0.7145, 0.7774], ["Ga", 0.3446, 0.4942, 0.9453], ["Ga", 0.3976, 0.2252, 0.8051], ["O", 0.4641, 0.4627, 0.6375], ["Ga", 0.4592, 0.1473, 0.8658], ["Ga", 0.3538, 0.6381, 0.8411], ["Ga", 0.6695, 0.668, 0.8164], ["O", 0.6802, 0.3433, 0.9593], ["O", 0.0142, 0.1174, 0.8105], ["Ca", 0.077, 0.9379, 0.8299], ["O", 0.2698, 0.2822, 0.8093], ["Ga", 0.6271, 0.3912, 0.7096], ["O", 0.0264, 0.6551, 0.917], ["Ga", 0.9808, 0.3074, 0.6516], ["Ga", 0.5341, 0.6129, 0.8849], ["Ga", 0.9512, 0.5649, 0.7374], ["Ga", 0.5422, 0.3458, 0.6524], ["Ga", 0.9151, 0.323, 0.7812], ["O", 0.7749, 0.8857, 0.7275], ["O", 0.8374, 0.1648, 0.6296], ["O", 0.5705, 0.3321, 0.8778], ["O", 0.0271, 0.6375, 0.6778], ["Ga", 0.4493, 0.9067, 0.723], ["O", 0.3677, 0.6698, 0.6354], ["O", 0.3776, 0.4824, 0.9079], ["O", 0.4584, 0.3711, 0.7173], ["O", 0.2546, 0.0517, 0.7914], ["Ga", 0.6814, 0.6955, 0.9463], ["O", 0.4986, 0.9991, 0.9613], ["Ca", 0.7945, 0.1489, 0.8755], ["O", 0.1332, 0.5049, 0.9026], ["O", 0.9692, 0.9926, 0.6355], ["Ga", 0.6826, 0.1632, 0.6877], ["O", 0.9129, 0.2097, 0.7523], ["O", 0.544, 0.2159, 0.6863], ["O", 0.2621, 0.0717, 0.8588], ["O", 0.7517, 0.441, 0.7394], ["O", 0.2109, 0.3304, 0.9622], ["O", 0.2176, 0.4828, 0.682], ["O", 0.0839, 0.0852, 0.7136], ["O", 0.5163, 0.1959, 0.8272], ["Ga", 0.4194, 0.4089, 0.7534], ["Ga", 0.9541, 0.9023, 0.7235], ["Ga", 0.4455, 0.7757, 0.7837], ["O", 0.6584, 0.9961, 0.6734], ["Ga", 0.8364, 0.3365, 0.9458], ["O", 0.7018, 0.5033, 0.8137], ["O", 0.2314, 0.2734, 0.7521], ["O", 0.6334, 0.0752, 0.7242], ["O", 0.8336, 0.3282, 0.9077], ["O", 0.8768, 0.5166, 0.8606], ["Ga", 0.7025, 0.4109, 0.7801], ["Ca", 0.5358, 0.3479, 0.9239], ["Ca", 0.0877, 0.3028, 0.7184], ["O", 0.9451, 0.8585, 0.6834], ["Ga", 0.0113, 0.7877, 0.9375], ["O", 0.9987, 0.4798, 0.9609], ["O", 0.1613, 0.8637, 0.6336], ["O", 0.0042, 0.9632, 0.7644], ["O", 0.9919, 0.0317, 0.9638], ["O", 0.3677, 0.8007, 0.6888], ["Ga", 0.6059, 0.1008, 0.812], ["O", 0.6862, 0.3539, 0.6313], ["O", 0.8477, 0.709, 0.9604], ["Ga", 0.1885, 0.6514, 0.9296], ["Ga", 0.3153, 0.4911, 0.65], ["Ga", 0.9386, 0.7792, 0.7757], ["O", 0.6601, 0.8376, 0.9624], ["O", 0.0652, 0.4032, 0.8057], ["O", 0.529, 0.0298, 0.8668]]}, "definitions": "The barrier for holes is the channel's valence edge less the insulator's, and that for electrons is the insulator's conduction edge less the channel's. By our own rule, the glass's valence edge passes over one filled level for every 20 anions, which in oxides usually puts it 0.2 to 0.7 eV under the highest, and with nitrogen can put it further. Its conduction edge passes over up to as many empty levels that are spread over fewer than ten atoms.", "run_times": ["r²SCAN and HSE06 on the channel's crystal (4 atoms): 11 s on 16 vCPUs (Intel Xeon).", "melt, quench and vibrations of the glass with PET-MAD, 6 runs (120 atoms): 2,187 to 2,687 s each on 4 vCPUs (AMD EPYC).", "r²SCAN relaxation of the glass in the DFT code, 6 runs (120 atoms): 238 to 759 s each on 16 vCPUs (AMD EPYC, Intel Xeon).", "levels of the glass in the DFT code, once with HSE06 and twice with dielectric-dependent PBE0, 6 runs (120 atoms): 521 to 837 s each on 16 vCPUs (AMD EPYC, Intel Xeon).", "melt and quench of the insulator on the channel with PET-MAD, 10 runs (302 atoms): 956 to 1,864 s each on 16 vCPUs (AMD EPYC, Intel Xeon).", "r²SCAN relaxation of the stack in the DFT code, 10 runs (392 atoms): 348 to 717 s each on 16 vCPUs (AMD EPYC, Intel Xeon)."]}